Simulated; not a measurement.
{"formula": "Sc6RhIn2", "space_group": "P-62m", "property": "magnetic moments under pressure", "method": {"name": "r²SCAN, from cells of slightly less and more volume with the shape and atoms relaxed, at 0 K", "program": "dft", "known_error": "In our tests of r²SCAN on three strongly magnetic metals, the net moment's fall with pressure was within 12% of the measured one in two of them, but three times too small in YFe₂, and in 29 crystals whose d ln m/d ln V was 1 or more, another meta-GGA found no magnetic order in half, and typically differed by a factor of two in the rest."}, "notes": ["The remaining notes are on the crystal's structure and ground state.", "r²SCAN can give a metal moments that are too large, or that the real one lacks, and can choose the wrong order."], "structure": {"cell": {"a": 8.166, "c": 3.525}, "sites": [["Sc", "3f", 0.3911, 0, 0], ["Sc", "3g", 0.7561, 0, 0.5], ["Rh", "1a", 0, 0, 0], ["In", "2d", "1/3", "2/3", 0.5]], "relaxed_in": "r²SCAN", "starting_structure": "a calculated one from the Alexandria database"}, "values": {"log_moment_slope_with_log_volume": -0.21, "hydrostatic_bulk_modulus_GPa": 73.3}, "ground_state": {"method": "r²SCAN", "program": "dft", "energy_above_hull_meV_per_atom": 26, "magnetic_order": "ferromagnetic"}, "notes_on_the_results": {"notes": ["With 2% less and more volume (steps of 0.02 in ln V), and the shape and atoms relaxed, in the same magnetic order, the pressure changes by +1.52 and −1.41 GPa, which is a bulk modulus of 73.3 GPa. Each 1% of volume changes a by 0.31% and c by 0.38%.", "The integral of the spin density's size, which is 0.38 μB per atom, changes by +0.45% when squeezed and by −0.41% when stretched, so d ln m/d ln V is −0.21. The net moment changes by +0.029 and −0.022 μB per formula unit."]}, "run_times": {"this_property": ["r²SCAN relaxation in a fixed cell, 5 runs (9 atoms, 504 k-points, spin-polarised): from 32 s (2 steps) to 96 s (4 steps) on 16 vCPUs, summing to 4.6 min."]}}